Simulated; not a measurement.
{"stack_from_the_bottom_up": "Rh(111) | 4 atomic planes of Nb(110) | Rh(111)", "subject": "The electrical resistance and the adhesion of a thin crystalline layer between two conductors, as at the floor of a via in a chip's wiring.", "series": ["Conductors on both sides of 4 atomic planes of Nb(110) (what changes is the conductor, and with it the match of the lattices)", "Liners between two crystals of Rh(111) (what changes is the liner, which is one sheet, a film of about 1 nm, or a few such films)"], "method": {"structure": "Plane-wave PAW r²SCAN in our DFT code, at 0 K, with a smooth cutoff centred on 450 eV and no spin–orbit coupling. The slab has 146 atoms and 69 Å², with vacuum beyond it and a dipole correction. Its crystals share one plane lattice, at which each bulk was relaxed along the normal. Each lead's outer planes keep that bulk's spacing, and the upper ones move as one block. The rest was relaxed with 12 k-points in the plane and 0.2 eV of Gaussian smearing, without spin.", "search": "The learned potentials PET-MAD-XS and PET-MAD proposed forms, in 360 relaxations and short anneals. Those varied each crystal's translation and twin, and the number of each lead's atoms at its face (by whole formula units), which come from or go to its bulk. 2 of 2 independent searches ended within 0.01 J/m² of PET-MAD's lowest. r²SCAN relaxed 4 forms, and the lowest that kept both leads' crystals whole is given, whose start PET-MAD had put 0.01 J/m² over its own. The faces, their terminations and orientation, and the repeat were chosen, and not searched. The interfaces were kept sharp, so mixing and reaction weren't tried.", "resistance": "Landauer transmission at zero bias between two semi-infinite perfect crystals, from plane-wave PAW DFT in our DFT code, in r²SCAN, PBEsol and LAK (the meta-GGA of Lebeda, Aschebrock and Kümmel), all on one structure. The junction's potential comes from a slab of 256 atoms, with about 15 Å or more of each crystal, k-points that span 38 Å or more, a Gaussian smearing of 0.1 eV and no search for lower electronic states. Each crystal's potential comes from a bulk run of its own. The plane waves fade out smoothly around 450 eV in r²SCAN, 360 eV in PBEsol and 570 eV in LAK. The conductance per area, G, is averaged over the electrons' energies at 300 K, with the atoms at rest, and is summed over 82 inequivalent k-points in r²SCAN, on a fixed mesh of 20×8. With G₁ and G₂ the perfect crystals' ballistic conductances, the specific resistance is 1/G − (1/G₁ + 1/G₂)/2, a formula that takes the arriving electrons' directions to be randomised. 1 fΩ m² is 10⁻¹⁵ Ω m².", "adhesion": "The work of adhesion parts two materials. A bare lead is left with a perfect, pure face, for which any atoms come from or go to its bulk, and a film stays on its other side. The stack has the same layers from both ends, so only its upper side was parted. Each half keeps the stack's plane lattice, and was shaken and relaxed by r²SCAN, with no search for reconstructions. The energies are single points with 24 k-points and 0.15 eV of smearing, extrapolated to none, each with a search for lower electronic states, which tries other magnetic orders in r²SCAN only. PBEsol and RPBE use r²SCAN's structures, scaled evenly to their own mean volume of the two leads."}, "checks_and_errors": {"resistance": "This method missed its lab check. On sharp joins of 27 pairs of elemental metals, the main method differed from the resistances measured in cold, mostly sputtered multilayers by a factor of 1.8 on average, with 16 too high, and several off by over threefold. A magnet counted by a quarter of the sum of its two spins' resistances. Without the 4 pairs that mix most in those samples the mean factor was 1.6. Where two pairs' measurements differ by over 75%, it ordered them rightly 83% of the time. Through a layer of h-BN it was many orders of magnitude under the one measurement, whose transferred sheet may not have been in clean contact. We found no usable measurement for a conducting liner, a residue or a compound's join. As a second code, SIESTA with TBtrans repeated 88 of our smaller junctions in PBEsol, on the same structures and by the same formula. Of those, 53 had a liner or residue, and 81 were drawn at random. It gave no result on 2 more. It hadn't finished 2 more. Our DFT code's whole resistance differed from SIESTA's by a median 1.9%, and by at most 17%.", "adhesion": "Works of adhesion missed our lab check, on 12 similar pairs, nearly all with Cu. Clean cells at 0 K differed from the measurements, most of which were made hot, by 99% of their size on average (10 too high).", "our_tests_of_these_stacks": "In 12 stacks, longer leads with refined k-points moved the resistance by under 4%, but by 9% through graphene. In eight, denser k-points moved the work by under 1%. Relaxing 4 Å more of each lead moved the work by up to 3%, and the resistance by up to 4% in six joins and by 5, 9 and 21% through three crystalline films. In 11 such stacks drawn at random, a search of twice the effort from another seed found a form over 0.01 J/m² lower once, by 0.08 J/m². The match matters more: Mo(001) | TiN(001) | Mo(001) had about three times the resistance and twice the adhesion with Mo[100] along TiN[110], atom for atom, as with their cube axes aligned, at 8:9 cells.", "limits": "The film has no vacancies or grain boundaries, and its atoms are at rest, so it lacks a real film's own resistivity, and its resistance needn't rise with its thickness. A real liner is often amorphous, off its formula or oxidised. A small repeat has no widely spaced misfit dislocations, and fixes the crystals' orientation and strain."}, "layers_in_r²SCAN": {"lower Rh": {"crystal": "fcc", "surface_cells": 11, "principal_strains_in_the_plane_percent": [0.2, 0.1], "strain_along_the_normal_percent": -0.1}, "Nb": {"crystal": "bcc", "surface_cells": 9, "principal_strains_in_the_plane_percent": [-0.2, -0.4], "height_from_its_lowest_atom_to_its_highest_A": 7.12, "mean_and_largest_distance_of_an_atom_from_its_crystal's_site_A": [0.11, 0.21], "least_angle_between_its_closest_rows_and_those_of_the_crystal_below_deg": 5}, "upper Rh": {"crystal": "fcc", "surface_cells": 11, "principal_strains_in_the_plane_percent": [0.2, 0.1], "strain_along_the_normal_percent": -0.1, "least_angle_between_its_closest_rows_and_those_of_the_crystal_below_deg": 5, "orientation": "the lower lead's"}, "atoms_added_to_the_lower_and_the_upper_lead's_perfect_face": [0, 0]}, "resistance": {"by_method": {"r²SCAN": {"specific_resistance_fOhm_m2": 1.42, "conductance_per_fOhm_m2": 0.5345, "perfect_crystal's_ballistic_conductance_per_fOhm_m2": 2.2, "percent_of_channels_reflected": 75.7, "change_in_the_resistance_on_every_other_k_point_percent": 0.6}, "PBEsol": {"specific_resistance_fOhm_m2": 1.36, "conductance_per_fOhm_m2": 0.5498, "perfect_crystal's_ballistic_conductance_per_fOhm_m2": 2.2, "percent_of_channels_reflected": 75.0, "change_in_the_resistance_on_every_other_k_point_percent": 1.9}, "LAK": {"specific_resistance_fOhm_m2": 1.5, "conductance_per_fOhm_m2": 0.5143, "perfect_crystal's_ballistic_conductance_per_fOhm_m2": 2.23, "percent_of_channels_reflected": 76.9, "change_in_the_resistance_on_every_other_k_point_percent": -0.9}}, "range_across_methods_as_percent_of_their_mean": 9.3, "what_it_adds_to_a_via_of_10_by_10_nm_in_r²SCAN_ohm": 14.2}, "adhesion": {"Nb | upper Rh": {"work_of_adhesion_J_m2": {"r²SCAN": 5.14, "PBEsol": 5.33, "RPBE": 4.39}, "work_functions_of_the_parted_faces_in_r²SCAN_eV": {"lower half": 4.58, "upper half": 5.13}}}, "with_copper_for_comparison": {"Cu(111) | 4 atomic planes of Nb(110) | Cu(111)": {"specific_resistance_fOhm_m2": {"r²SCAN": 1.07, "PBEsol": 1.0, "LAK": 1.16}, "work_of_adhesion_J_m2": {"r²SCAN": 3.23, "PBEsol": 3.39, "RPBE": 2.53}}}, "bonds_and_charges_in_r²SCAN": {"lower Rh | Nb": {"spacing_of_the_two_first_layers_A": 2.23, "their_ranges_of_heights_A": [0.17, 0.07], "pairs_of_the_two_materials": {"Rh-Nb": {"shortest_A": 2.62, "within_3.44_A": {"per_nm2": 43.5, "mean_A": 2.8}}}, "atoms_at_the_interface": {"lower Rh": {"Rh": {"atoms": 11, "mean_bader_charge_e": -0.36, "mean_hirshfeld_moment_muB": -0.01}}, "Nb": {"Nb": {"atoms": 9, "mean_bader_charge_e": 0.44, "mean_hirshfeld_moment_muB": 0.0}}}}, "Nb | upper Rh": {"spacing_of_the_two_first_layers_A": 2.23, "their_ranges_of_heights_A": [0.08, 0.17], "pairs_of_the_two_materials": {"Nb-Rh": {"shortest_A": 2.63, "within_3.44_A": {"per_nm2": 43.5, "mean_A": 2.8}}}, "atoms_at_the_interface": {"Nb": {"Nb": {"atoms": 9, "mean_bader_charge_e": 0.44, "mean_hirshfeld_moment_muB": 0.0}}, "upper Rh": {"Rh": {"atoms": 11, "mean_bader_charge_e": -0.36, "mean_hirshfeld_moment_muB": -0.01}}}}, "the leads' deeper relaxed planes": {"lower Rh": {"Rh": {"atoms": 22, "mean_bader_charge_e": 0.0, "mean_hirshfeld_moment_muB": -0.06}}, "upper Rh": {"Rh": {"atoms": 22, "mean_bader_charge_e": 0.0, "mean_hirshfeld_moment_muB": -0.06}}}, "net_bader_charge_e_per_nm2": {"lower Rh": -5.9, "Nb": 11.8, "upper Rh": -5.9}}, "notes": ["r²SCAN found moments of up to 0.3 μB in the stack, 0.3 μB in the lower half and 0.4 μB in the upper half, counting the slab's far faces. The other methods' single points lost them, so those moments may be an artefact of r²SCAN."], "structure": {"about": "The relaxed slab. Its first 22 atoms and its next 22 are perfect crystal, which the lower and the upper lead continue.", "cell_A": [[4.6604, 0.0, 0.0], [-2.3302, 14.809, 0.0], [0.0, 0.0, 43.0]], "atoms_A": [["Rh", 1.555, 5.385, 8.692], ["Rh", 1.555, 8.078, 8.692], ["Rh", 1.555, 10.77, 8.692], ["Rh", 1.555, 13.463, 8.692], ["Rh", 3.885, 1.346, 8.692], ["Rh", 3.885, 4.039, 8.692], ["Rh", -0.776, 6.731, 8.692], ["Rh", -0.776, 9.424, 8.692], ["Rh", -0.776, 12.116, 8.692], ["Rh", 1.555, 0.0, 8.692], ["Rh", 1.555, 2.693, 8.692], ["Rh", 0.778, 6.731, 6.5], ["Rh", 0.778, 9.424, 6.5], ["Rh", 0.778, 12.116, 6.5], ["Rh", 3.108, 0.0, 6.5], ["Rh", 3.108, 2.693, 6.5], ["Rh", 3.108, 5.385, 6.5], ["Rh", 3.108, 8.078, 6.5], ["Rh", -1.552, 10.77, 6.5], ["Rh", -1.552, 13.463, 6.5], ["Rh", 0.778, 1.346, 6.5], ["Rh", 0.778, 4.039, 6.5], ["Rh", 1.585, 13.252, 33.416], ["Rh", 3.915, 1.136, 33.416], ["Rh", 3.915, 3.828, 33.416], ["Rh", -0.746, 6.521, 33.416], ["Rh", -0.746, 9.213, 33.416], ["Rh", -0.746, 11.906, 33.416], ["Rh", -0.746, 14.598, 33.416], ["Rh", 1.585, 2.482, 33.416], ["Rh", 1.585, 5.175, 33.416], ["Rh", 1.585, 7.867, 33.416], ["Rh", 1.585, 10.56, 33.416], ["Rh", 2.361, 11.906, 35.609], ["Rh", -2.299, 14.598, 35.609], ["Rh", 0.031, 2.482, 35.609], ["Rh", 0.031, 5.175, 35.609], ["Rh", 0.031, 7.867, 35.609], ["Rh", 0.031, 10.56, 35.609], ["Rh", 0.031, 13.252, 35.609], ["Rh", 2.361, 1.136, 35.609], ["Rh", 2.361, 3.828, 35.609], ["Rh", 2.361, 6.521, 35.609], ["Rh", 2.361, 9.213, 35.609], ["Rh", 3.799, 1.383, 15.272], ["Rh", 3.949, 4.074, 15.261], ["Rh", -0.68, 6.732, 15.381], ["Rh", -0.759, 9.391, 15.213], ["Rh", -0.893, 12.089, 15.328], ["Rh", 1.431, 0.026, 15.351], ["Rh", 1.544, 2.73, 15.206], ["Rh", 1.648, 5.39, 15.361], ["Rh", 1.631, 8.06, 15.302], ["Rh", 1.488, 10.744, 15.238], ["Rh", 1.423, 13.459, 15.372], ["Rh", 3.107, 2.685, 13.023], ["Rh", 3.147, 5.389, 13.057], ["Rh", 3.136, 8.082, 13.039], ["Rh", -1.572, 10.787, 13.032], ["Rh", -1.582, 13.467, 13.076], ["Rh", 0.753, 1.333, 13.04], ["Rh", 0.801, 4.039, 13.028], ["Rh", 0.819, 6.735, 13.066], ["Rh", 0.784, 9.434, 13.023], ["Rh", 0.748, 12.132, 13.054], ["Rh", 3.078, -0.007, 13.066], ["Rh", 2.341, 4.048, 10.848], ["Rh", 2.345, 6.73, 10.858], ["Rh", 2.336, 9.419, 10.844], ["Rh", 2.32, 12.119, 10.856], ["Rh", 4.649, 0.0, 10.86], ["Rh", 0.003, 2.698, 10.844], ["Rh", 0.015, 5.391, 10.856], ["Rh", 0.013, 8.071, 10.85], ["Rh", -0.003, 10.77, 10.846], ["Rh", -0.013, 13.465, 10.862], ["Rh", 2.324, 1.347, 10.85], ["Nb", 0.487, 1.865, 17.503], ["Nb", 2.665, 3.53, 17.503], ["Nb", 0.221, 5.196, 17.554], ["Nb", 2.526, 6.836, 17.567], ["Nb", 0.263, 8.481, 17.525], ["Nb", 2.736, 10.147, 17.494], ["Nb", 0.542, 11.804, 17.525], ["Nb", -1.723, 13.426, 17.552], ["Nb", 2.919, 0.23, 17.541], ["Nb", 0.501, 0.272, 19.918], ["Nb", 2.801, 1.909, 19.898], ["Nb", 0.412, 3.546, 19.888], ["Nb", 2.676, 5.193, 19.904], ["Nb", 0.306, 6.853, 19.915], ["Nb", 2.648, 8.496, 19.905], ["Nb", 0.367, 10.135, 19.887], ["Nb", 2.764, 11.779, 19.896], ["Nb", 0.487, 13.431, 19.917], ["Nb", -1.985, 13.445, 22.201], ["Nb", 2.741, 0.283, 22.22], ["Nb", 0.471, 1.925, 22.213], ["Nb", 2.834, 3.563, 22.196], ["Nb", 0.489, 5.217, 22.196], ["Nb", 2.761, 6.872, 22.214], ["Nb", 0.364, 8.513, 22.219], ["Nb", 2.647, 10.148, 22.198], ["Nb", 0.308, 11.791, 22.186], ["Nb", 2.529, 11.817, 24.556], ["Nb", 0.225, 13.43, 24.566], ["Nb", 0.331, 0.262, 24.603], ["Nb", 2.813, 1.927, 24.606], ["Nb", 0.593, 3.585, 24.555], ["Nb", 2.943, 5.223, 24.54], ["Nb", 0.539, 6.874, 24.58], ["Nb", 2.724, 8.545, 24.616], ["Nb", 0.258, 10.197, 24.585], ["Rh", 1.531, 2.512, 26.859], ["Rh", 1.488, 5.173, 26.725], ["Rh", 1.555, 7.826, 26.891], ["Rh", 1.695, 10.524, 26.787], ["Rh", 1.712, 13.27, 26.752], ["Rh", 3.939, 1.163, 26.9], ["Rh", 3.824, 3.831, 26.753], ["Rh", -0.829, 6.502, 26.795], ["Rh", -0.691, 9.179, 26.88], ["Rh", -0.615, 11.895, 26.737], ["Rh", -0.649, 14.628, 26.825], ["Rh", 2.368, 1.123, 29.084], ["Rh", 2.325, 3.825, 29.054], ["Rh", 2.33, 6.518, 29.068], ["Rh", 2.377, 9.224, 29.078], ["Rh", 2.391, 11.907, 29.032], ["Rh", -2.272, 14.58, 29.067], ["Rh", 0.013, 2.475, 29.08], ["Rh", -0.011, 5.171, 29.042], ["Rh", 0.02, 7.871, 29.087], ["Rh", 0.06, 10.571, 29.055], ["Rh", 0.061, 13.242, 29.041], ["Rh", 0.816, 14.597, 31.258], ["Rh", 3.129, 2.489, 31.262], ["Rh", 3.124, 5.172, 31.25], ["Rh", 3.132, 7.859, 31.264], ["Rh", -1.512, 10.56, 31.253], ["Rh", -1.509, 13.249, 31.249], ["Rh", 0.807, 1.139, 31.265], ["Rh", 0.795, 3.832, 31.254], ["Rh", 0.796, 6.513, 31.257], ["Rh", 0.811, 9.211, 31.262], ["Rh", 0.822, 11.905, 31.246]]}, "run_times": ["r²SCAN relaxation of a bulk crystal, in our DFT code, 2 runs (1 atoms): 4 to 6 s each on 8 vCPUs (AMD EPYC).", "r²SCAN relaxation of the bulk crystals on their common plane lattice, in our DFT code (1 atoms): 35 s on 16 vCPUs (AMD EPYC).", "search for the stack's forms with the learned potentials PET-MAD-XS and PET-MAD, 2 runs (146 atoms): 492 to 669 s each on 16 vCPUs (AMD EPYC).", "r²SCAN relaxation of the stack, in our DFT code, 4 runs (144 to 146 atoms): 24 to 54 s each on one H100.", "r²SCAN single point of a strained bulk crystal, in our DFT code (1 atoms): 160 s on 16 vCPUs (Intel Xeon).", "r²SCAN single point, in our DFT code (146 atoms): 254 s on one H100.", "r²SCAN relaxation of one of the parted halves, in our DFT code, 2 runs (55 to 91 atoms): 150 to 559 s each on 16 vCPUs (Intel Xeon).", "r²SCAN single point, in our DFT code, 2 runs (55 to 91 atoms): 5,810 to 7,143 s each on 16 vCPUs (AMD EPYC, Intel Xeon).", "PBEsol relaxation of a bulk crystal, in our DFT code (1 atoms): 9 s on 8 vCPUs (AMD EPYC).", "PBEsol single point, in our DFT code, 2 runs (91 to 146 atoms): 35 to 42 s each on one H100.", "RPBE relaxation of a bulk crystal, in our DFT code (1 atoms): 6 s on 8 vCPUs (AMD EPYC).", "RPBE single point, in our DFT code, 2 runs (91 to 146 atoms): 28 to 45 s each on one H100.", "PBEsol single point, in our DFT code (55 atoms): 1,015 s on 16 vCPUs (Intel Xeon).", "RPBE single point, in our DFT code (55 atoms): 491 s on 16 vCPUs (Intel Xeon).", "r²SCAN transmission in our DFT code (256 atoms): 208 s on one H100.", "PBEsol transmission in our DFT code (256 atoms): 170 s on one H100.", "LAK transmission in our DFT code (256 atoms): 234 s on one H100."]}